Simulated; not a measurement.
{"formula": "Hf2Ni2Sn", "space_group": "P4_2/mnm", "property": "electric field gradients and quadrupole couplings", "method": {"name": "r²SCAN", "program": "our DFT code", "known_error": "In our tests on 74 crystals, 83 quadrupole couplings of various elements lay typically 10% from the measured ones, and within 25% four times in five, though small ones can be far off."}, "notes": ["The gradients are for atoms at rest. Vzz is the tensor's principal value of largest size. A coupling is the size of eQVzz/h, for the isotope's tabulated quadrupole moment Q (Stone, IAEA, INDC(NDS)-0833, 2021). A site's number counts its element's sites in the structure's order.", "Spin–orbit coupling is left out, which can move the gradients at and beside Hf and Sn. In our tests it moved some heavy elements' by next to nothing, and Bi's in Bi₂Se₃ by over half.", "The gradient at Ni is less sure than the known error says. In our repeats of gradients over 0.3 × 10²¹ V/m² that passed our other checks, our DFT code's and VASP's sizes differed by over a quarter at 17 of 48 sites of Ni and 12 of 44 of Ir, against 4% of all others."], "caution": "Some of these results are doubtful; see the notes after them.", "structure": {"cell": {"a": 7.017, "c": 6.745}, "sites": [["Hf", "4f", 0.1524, 0.1524, 0], ["Hf", "4g", 0.3194, 0.6806, 0], ["Ni", "8j", 0.3734, 0.3734, 0.2145], ["Sn", "4d", 0, 0.5, 0.25]], "relaxed_in": "r²SCAN", "starting_structure": "a calculated one from the Materials Project"}, "values": {"sites": {"Hf1": {"Vzz_1e21_V_per_m2": 20.2, "asymmetry": 0.31, "Vzz_axis": "at right angles to c", "isotope": "177Hf", "quadrupole_coupling_size_MHz": 1648, "highest_NQR_line_MHz": 350}, "Hf2": {"Vzz_1e21_V_per_m2": 23.4, "asymmetry": 0.89, "Vzz_axis": "at right angles to c", "isotope": "177Hf", "quadrupole_coupling_size_MHz": 1905, "highest_NQR_line_MHz": 374}, "Ni": {"Vzz_1e21_V_per_m2": -2.77, "asymmetry": 0.69, "isotope": "61Ni", "quadrupole_coupling_size_MHz": 10.9, "highest_NQR_line_MHz": 5.84}, "Sn": {"Vzz_1e21_V_per_m2": 11.3, "asymmetry": 0.0}}}, "ground_state": {"method": "r²SCAN", "program": "our DFT code", "energy_above_hull_meV_per_atom": 30, "magnetic_order": "none"}, "notes_on_the_results": {"notes": ["At Ni and Sn, a coarser mesh of k-points may change the gradient by up to a quarter, or by 0.04 × 10²¹ V/m² where it is small.", "Where the asymmetry is near 1, Vzz's sign and axis say little."]}, "run_times": {"this_property": ["Our DFT code, r²SCAN single point with electric field gradients, 2 runs (20 atoms): 28 s (250 k-points) and 44 s (588 k-points) on 16 vCPUs (AMD EPYC)."]}}